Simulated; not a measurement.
{"title": "GaCl(g) → GaCl*, on GaAs(001)-c(4×4)α", "sort": "adsorption of a growth species", "process": "epitaxy on GaAs from the vapour, or its doping, pretreatment or contamination", "equation": "GaCl(g) → GaCl*", "surface": "GaAs(001)-c(4×4)α: blocks of three Ga–As dimers on a whole layer of As. It is clean. In the equation, * marks a group on the surface.", "molecules": ["gallium monochloride"], "series": [{"series": "adsorption of a growth species, as the reaction changes (crystal: GaAs; face: (001)-c(4×4)α; cover: none)", "what_changes": "the reaction", "here": "GaCl(g) → GaCl*"}, {"series": "adsorption of a growth species, as the face changes (reaction: GaCl(g) → GaCl*; crystal: GaAs; cover: none)", "what_changes": "the face", "here": "(001)-c(4×4)α"}], "method": {"slab": "The slab has 8 atomic layers, and was built at the bulk's r²SCAN+rVV10 lattice constants. Its lowest two layers are held, as is the underside's ending of H on three dangling bonds in four. The top's reconstruction and cover were chosen, and weren't tested against others. For this record DFT relaxed all but the 28 held atoms of the slab's 74 (Ga₂₇As₃₅H₁₂), in a periodic cell of 11.30 by 11.30 Å at 90° (1.28 nm²) that is 25 Å high.", "dft": "Plane-wave PAW DFT in our DFT code, with a cutoff of 510 eV (around which the plane waves fade out), a 2×2 mesh of k-points shifted from Γ by 0.5 and 0.5 of a step, Gaussian smearing of 0.02 eV and a dipole correction. Each gas is one molecule in a box, at the same cutoff. Structures were converged on r²SCAN+rVV10's own forces, to 0.03 eV/Å unless a doubt says otherwise, by our optimiser, in which a learned potential only chooses the next point. Each energy is then a single point with a search for lower electronic states, magnetic ones included. The values in HSE06-D3(BJ), rev-vdW-DF2, RPBE and ωB97M-V are such single points on r²SCAN+rVV10's structures, and not those methods' own minima or saddles. RPBE has no dispersion term, so can put a state that dispersion binds, as it does a large adsorbed molecule, far too high.", "search": "Where a state's sites or forms were searched, that was done with the potential PET-MAD (PET-MAD-S 1.6, learned from r²SCAN without spin), with D3(BJ) added. DFT relaxed the lowest few, and its lowest is given, passing over any that were seen to have split or swapped atoms. A lower form may exist."}, "known_errors": ["This sort of step hasn't been checked against measurements. Where 17 of our saddles' energies from the gas were set against experiments, mostly for small molecules on silicon and metals, r²SCAN+rVV10 was off by 0.38 eV on average (70% of their mean size), and too low in 16. On the same structures the error was 0.30 eV (55%) in rev-vdW-DF2, 0.28 eV (51%) in RPBE.", "On our structures, mostly of non-metals, VASP's single points repeated 133 of r²SCAN+rVV10's barriers to 0.008 eV on average (1% of their mean size), and 159 reaction energies to 0.012 eV (1%). A finer k-mesh moved such values by under 0.01 eV on average (under 1%), and by 0.17 eV at most.", "Energies are electronic ones, extrapolated to no smearing, with no zero-point, thermal or entropy terms and no spin–orbit coupling. They hold for this slab and coverage, and the slab's size wasn't varied for this case."], "doubts": ["Some of these results are doubtful; see the notes after them."], "values": [{"quantity": "adsorption energy", "definition": "The energy with the molecule in the lowest place that was found, less that of the surface and the molecule apart, so it's negative where it binds. No path from the gas was calculated.", "eV": {"r²SCAN+rVV10": -1.32, "HSE06-D3(BJ)": -1.55, "rev-vdW-DF2": -1.07, "RPBE": -0.59}, "agreement": "The slab's 3 methods with dispersion agree on the sign, and span 0.48 eV, or 36% of r²SCAN+rVV10's value. RPBE, without dispersion, has the same sign as r²SCAN+rVV10."}], "states": {"about": "All of these are r²SCAN+rVV10's, unless a key names another method. An atom's number is its place in the cell, and a bonded neighbour is any atom within about 1.3 times the sum of the covalent radii, which at a saddle can be a mere contact. Bader's charges are left out where their basins were doubtful, and on a slab with covalent bonds between like atoms, where their signs can mislead. Löwdin's are on another scale, and are too positive by the electrons that their orbitals miss, as their mean shows. A slab's gap and edges are those of the whole thin slab at its k-points, surface states and underside included, so they aren't the material's own. Those points omit Γ, so they can overstate even the slab's gap, and serve only to compare states. Where a molecule has no bound empty level, its LUMO is a state of its box. The dipole is the whole cell's, and is positive where its positive end is on top.", "each": [{"state": "the surface", "formula": "Ga₂₇As₃₅H₁₂", "forms_relaxed_by_dft": 1, "loewdin_charges_e": {"mean of all atoms": 0.03}, "gap_eV": {"r²SCAN+rVV10": 1.16, "HSE06-D3(BJ)": 1.6}, "band_edges_from_the_vacuum_eV": {"r²SCAN+rVV10": {"highest_filled": -4.94, "lowest_empty": -3.79}, "HSE06-D3(BJ)": {"highest_filled": -5.14, "lowest_empty": -3.54}}, "dipole_e_Å": -0.17}, {"state": "GaCl in the gas", "formula": "GaCl", "bonded_neighbours_Å": {"Ga1": "Cl2 2.20", "Cl2": "Ga1 2.20"}, "loewdin_charges_e": {"Ga1": 0.37, "Cl2": -0.3, "mean of all atoms": 0.04}, "homo_lumo_gap_eV": {"r²SCAN+rVV10": 4.64, "HSE06-D3(BJ)": 5.15}}, {"state": "GaCl on the surface", "formula": "Ga₂₈As₃₅H₁₂Cl", "forms_relaxed_by_dft": 8, "bonded_neighbours_Å": {"Ga75": "Cl76 2.17, As8 2.50, As13 2.50, As6 2.61", "Cl76": "Ga75 2.17"}, "loewdin_charges_e": {"Ga75": 0.29, "Cl76": -0.28, "mean of all atoms": 0.03}, "gap_eV": {"r²SCAN+rVV10": 1.21, "HSE06-D3(BJ)": 1.64}, "band_edges_from_the_vacuum_eV": {"r²SCAN+rVV10": {"highest_filled": -5.43, "lowest_empty": -4.22}, "HSE06-D3(BJ)": {"highest_filled": -5.61, "lowest_empty": -3.97}}, "dipole_e_Å": -0.48, "positions_Å": "As6 8.89 8.89 16.80; As8 9.99 12.76 15.47; As13 12.76 10.00 15.47; Ga75 10.73 10.74 16.74; Cl76 11.17 11.17 18.82"}]}, "notes_on_the_results": {"doubts": ["With the molecule on it, the slab's own Ga4–As6 parted, so the adsorption energy includes that opening."]}, "run_times": ["relaxations with the learned potential PET-MAD and D3(BJ) (76 atoms): 226 s on 8 vCPUs (AMD EPYC).", "r²SCAN+rVV10 relaxation in our DFT code, with the learned potential PET-MAD choosing the steps, 9 runs (74 to 76 atoms): 122 to 570 s each on 16 vCPUs (AMD EPYC, Intel Xeon).", "r²SCAN+rVV10 single point in our DFT code, with a search for lower electronic states, 9 runs (74 to 76 atoms): 149 to 550 s each on 16 vCPUs (AMD EPYC, Intel Xeon).", "rev-vdW-DF2 single point in our DFT code, with a search for lower electronic states, 2 runs (74 to 76 atoms): 159 to 365 s each on 16 vCPUs (Intel Xeon).", "RPBE single point in our DFT code, with a search for lower electronic states, 2 runs (74 to 76 atoms): 72 to 168 s each on 16 vCPUs (AMD EPYC, Intel Xeon).", "HSE06-D3(BJ) single point in our DFT code, with a search for lower electronic states (74 atoms): 1,137 s on 16 vCPUs (Intel Xeon).", "r²SCAN+rVV10 relaxation of a molecule in our DFT code, with the learned potential PET-MAD choosing the steps (2 atoms): 15 s on 8 vCPUs (AMD EPYC).", "r²SCAN+rVV10 single point of a molecule in our DFT code, with a search for lower electronic states (2 atoms): 13 s on 8 vCPUs (AMD EPYC).", "rev-vdW-DF2 single point of a molecule in our DFT code, with a search for lower electronic states (2 atoms): 8 s on 8 vCPUs (AMD EPYC).", "RPBE single point of a molecule in our DFT code, with a search for lower electronic states (2 atoms): 5 s on 8 vCPUs (AMD EPYC).", "HSE06-D3(BJ) single point of a molecule in our DFT code, with a search for lower electronic states (2 atoms): 11 s on 8 vCPUs (AMD EPYC).", "ωB97M-V single point of a molecule in our DFT code, with a search for lower electronic states (2 atoms): 25 s on 8 vCPUs (AMD EPYC).", "HSE06-D3(BJ) single point in our DFT code, with a search for lower electronic states (76 atoms): 22 s on one H100.", "ωB97M-V single point in our DFT code, with a search for lower electronic states (76 atoms): 53 s on one H100."]}